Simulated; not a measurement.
{"formula": "KFe2Mo2O10H3", "space_group": "C2/m", "property": "magnetic ordering temperature, exchange couplings and magnons", "method": {"name": "r²SCAN+U (U = 2.5 eV on Fe and 2.7 eV on Mo) fit to collinear orders' energies, with a classical Monte Carlo", "program": "The DFT code and UppASD 6.0.2", "known_error": "On oxides and fluorides with a U it was mostly too low, and came within a quarter of the measured ordering temperature for 7 of 9 in our first test but only 1 of 11 in a second, where it gave 0.1 to 2 times the measured one, and it was far too high for a ferromagnetic iodide."}, "notes": ["These values belong to the calculated collinear order, which may well not be the real one, and another order would have others.", "The couplings are from the energies of collinear orders, with the relaxed crystal held. 14 runs were made, in cells of up to 36 atoms. The k-meshes have 24 to 48 points.", "The Curie–Weiss temperature is much rougher than an ordering temperature, and can have the wrong sign where couplings compete.", "A coupling's neighbours are the number of such pairs that an atom of its first site has, on average.", "With the same couplings, quantum spins S would have mean-field and Curie–Weiss temperatures (S + 1)/S times as large as these classical ones.", "With a U the couplings and magnons may still be too strong. Classical spins order too low, which can hide that in the temperature.", "The remaining notes are on the crystal's structure and ground state.", "In our tests on oxides, the gap in r²SCAN with a U missed measured ones by 0.5 eV on average, and was about as often too wide as too narrow.", "r²SCAN+U can choose the wrong magnetic order, or give one to a crystal that really has none."], "caution": "Some of these results are doubtful; see the notes after them.", "structure": {"cell": {"a": 9.557, "b": 6.645, "c": 7.829, "beta": 116.21}, "sites": [["K", "2a", 0, 0, 0], ["Fe", "4f", 0.25, 0.25, 0.5], ["Mo", "4i", 0.4203, 0, 0.2182], ["O", "4i", 0.1423, 0, 0.5751], ["O", "4i", 0.2825, 0, 0.9817], ["O", "4i", 0.3189, 0, 0.366], ["O", "8j", 0.0395, 0.2832, 0.2634], ["H", "2c", 0, 0, 0.5], ["H", "4i", 0.177, 0, 0.7124]], "relaxed_in": "r²SCAN+U (U = 2.5 eV on Fe and 2.7 eV on Mo)", "starting_structure": "a calculated one from the Materials Cloud three-dimensional crystals database, as copied in the data set Massive Atomic Diversity"}, "values": {"neel_temperature_K": 8.4, "mean_field_temperature_K": 25, "curie_weiss_temperature_K": -36, "model_keeps_the_order": true, "magnon_bandwidth_meV": 3.7, "fastest_magnon_speed_km_per_s": 1.4, "mean_spins_with_what_they_induce_μB": {"Fe": 4.0}, "chief_couplings": [{"pair": "Fe–Fe", "distance_Å": 3.32, "neighbours": 2, "spins": "opposed", "J_meV": -2.33}, {"pair": "Fe–Fe", "distance_Å": 4.78, "neighbours": 2, "spins": "opposed", "J_meV": -1.59}, {"pair": "Fe–Fe", "distance_Å": 5.82, "neighbours": 2, "spins": "parallel", "J_meV": -0.62}, {"pair": "Fe–Fe", "distance_Å": 5.82, "neighbours": 2, "spins": "parallel", "J_meV": -0.05}, {"pair": "Fe–Fe", "distance_Å": 6.64, "neighbours": 2, "spins": "parallel", "J_meV": -0.05}]}, "ground_state": {"method": "r²SCAN+U", "program": "dft", "energy_above_hull_meV_per_atom": 14, "magnetic_order": "antiferromagnetic"}, "notes_on_the_results": {"notes": ["They are fitted to E = −Σ J e·e over pairs of unit vectors, so a positive J favours parallel spins. There are 6 couplings, out to 7.1 Å, which take in those of longer bonds. Of the couplings, 1 is too small to tell from none, and taken as none. The fit misses the energies by 0.01 meV per spin, where those energies span 7.8 meV per spin.", "All of one atom's couplings add up to: Fe +6.40 meV. In such a sum each counts as positive where it favours this order. In the model, parallel spins lie 7.8 meV per spin above this order, with the structure held.", "In the model this order is stable against every small turn, so no spiral, canting or other order lies lower.", "In one direction its order has next to no stiffness, since its layers or chains are hardly coupled or since couplings cancel, and a lone layer or chain of such spins never quite orders. So the Monte Carlo's figure is only an estimate: the temperature at which the order spreads across the finite sample that was simulated, or across one of its layers. Whether and where the real crystal orders would depend on its anisotropy and on quantum fluctuations, which are left out.", "The magnons are from linear spin-wave theory without anisotropy. The long waves' speed in the slowest direction couldn't be settled."]}, "run_times": {"this_property": ["r²SCAN+U single point, 13 runs (spin-polarised): from 12 s (18 atoms, 48 k-points) to 50 s (36 atoms, 24 k-points) on 16 vCPUs (AMD EPYC), summing to 5.3 min.", "r²SCAN+U single point (18 atoms, 48 k-points, spin-polarised): 23 s on 4 vCPUs (AMD EPYC).", "UppASD, classical Heisenberg Monte Carlo temperature scan with the model's ground state and spin waves (2 spins and 10 couplings per cell, supercells of some thousands of spins): 22 s on 16 vCPUs (Intel Xeon).", "Together these used 93 vCPU-minutes."]}}